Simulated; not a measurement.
{"material": "amorphous SiO₂/largely crystalline HfO₂ with an oxide layer of 75% Mg and 25% Sr", "family": "dipole layers between amorphous silica and largely crystalline hafnia", "design": {"dopant": "Sr", "codopant": "Mg", "share": 75}, "added_cations_1e14_per_cm2": {"Mg": 5.44, "Sr": 1.81}, "method": "Learned potentials made this structure. NEP89 quenched the two films, and PET-MAD relaxed them, and then, with every mass set to 25 u, melted the middle of the stack at 5000 K, held it at 3200 K for 4.5 ps, cooled it to 1400 K in 9 ps and then to 100 K, and relaxed it. r²SCAN at 500 eV (PAW, Γ point, dipole correction) then relaxed it for up to 12 steps, towards 0.12 eV/Å. Atoms tagged 0 stayed where the potentials put them, and those tagged 2 moved as one body. The undoped stacks' and crystalline oxides' values were calculated beforehand in the DFT code, with the same PAW files. A threshold shift is the vacuum step of a blank, which is the same stack with a layer of HfO₂, less this stack's.", "check_against_measurements": "This method missed its check: for six elements, differences between mean shifts were 0.32 V off, where 0.25 was allowed and predicting no change gives 0.44. That supports a large change's direction, and not its size. The other quantities are unchecked. Measured with Sr alone, in other stacks: the most negative of five caps of unknown dose (Kirsch et al., Applied Physics Letters, 2008), whose shifts were 0.25 to 0.6 V in size (Sivasubramani et al., VLSI Symposium 2007).", "limits": "There is no silicon channel, gate metal or fixed charge, and the layer was put at the interface by hand. The potentials have no explicit long-range electrostatics. PET-MAD's energies favour large dipoles more than r²SCAN's do, so it probably exaggerates differences between layers. The slab's free faces can set its gap. The melt's height is fixed by an assumed volume for each oxide, which the added thickness mostly repeats.", "note": "This is one small glass. Its step scatters from glass to glass by 0.6 to 1.2 V, depending on the layer, so only the mean of many is a prediction. A state's shares are as the DFT code divides it among the atoms, and another division would give other shares.", "zero_of_the_shifts": "The blank only adds HfO₂ to HfO₂, which should shift nothing, yet its vacuum step lies 0.26 ± 0.05 V from that of the stack with no layer, for an unknown cause. So the zero of these shifts is unsure by about that much, and those from the blank were mostly more negative than the measured ones.", "threshold_shift_of_all_cells_V": {"mean": -0.595, "standard_error": 0.08, "cells": 128, "mean_from_the_stack_with_no_layer": -0.33}, "r2SCAN": {"vacuum_step_hafnia_less_silica_eV": -0.907, "slab_gap_eV": 3.696, "highest_filled_state_shares": {"O": 0.95, "Si": 0.04, "Hf": 0.0, "Mg": 0.01, "Sr": 0.0}, "lowest_empty_state_shares": {"O": 0.4, "Si": 0.0, "Hf": 0.6, "Mg": 0.0, "Sr": 0.0}, "threshold_shift_V": 0.11, "largest_force_left_eV_per_angstrom": 0.879, "dopants": {"Mg": {"effective_coordination_number": 4.31, "oxygen_bond_angstrom": 2.039, "share_of_its_oxygens_on_Si": 0.55, "share_of_its_oxygens_on_Hf": 0.64}, "Sr": {"effective_coordination_number": 6.06, "oxygen_bond_angstrom": 2.616, "share_of_its_oxygens_on_Si": 0.85, "share_of_its_oxygens_on_Hf": 0.31}}, "Si_O_Si_bridges": 41, "oxygens_on_one_Si": 14, "O_O_bonds": 0}, "structure_from_the_learned_potentials": {"cell_angstrom": [10.5, 10.5, 28.0], "elements": "O Si O O Si O O O Si O O O Si Si O O Si O O Si Si Si O O O O O O O Si Si O O Si O Si Si O Si O O O O O O O Si O O Si O Si O Si O Si O O O Si O O O Si O O Si Si O O O O O O Hf O O Hf O Hf O Hf O O Hf O O O O O O Hf O O Hf Hf O O Hf O Hf O O O O O O Hf Hf Hf O Hf O Hf Hf O Hf O O O O Hf O O O Hf Hf O O Hf O O O Hf O O Hf O O O Hf O O O Mg Mg O O Sr O O O O Mg Mg O Sr Mg Mg O", "tags": "1110100111100111100000000110110111001101000010001111101001101001000010112221222212112121221121211111221121111122211211221122122112221211122212211111111111111111", "positions_angstrom": [[9.374, 5.674, 10.742], [8.361, 6.652, 11.54], [5.929, 6.112, 9.229], [5.727, 4.44, 7.33], [3.988, 9.027, 11.314], [9.86, 3.636, 5.931], [4.069, 10.345, 7.669], [8.845, 3.26, 11.752], [8.885, 7.707, 14.322], [6.97, 3.868, 9.772], [9.907, 3.176, 18.357], [3.89, 1.062, 5.327], [5.192, 7.603, 6.115], [5.733, 1.11, 10.96], [0.989, 4.48, 9.755], [3.304, 5.674, 9.109], [1.678, 5.846, 9.169], [2.062, 2.992, 5.679], [9.553, 6.292, 6.089], [6.739, 4.906, 8.488], [4.602, 10.347, 6.124], [10.162, 10.208, 6.557], [0.714, 2.523, 7.867], [4.682, 3.587, 5.243], [3.867, 2.398, 7.585], [5.317, 4.776, 13.894], [1.255, 2.176, 14.65], [0.279, 1.008, 5.759], [8.976, 2.344, 9.231], [8.589, 8.737, 9.485], [3.622, 2.554, 5.966], [1.31, 6.712, 10.535], [5.217, 10.09, 11.225], [8.741, 2.8, 13.352], [6.201, 0.14, 6.292], [4.479, 6.776, 8.958], [0.414, 5.328, 11.06], [0.633, 1.21, 10.25], [4.22, 1.172, 8.611], [3.135, 1.346, 9.764], [7.399, 4.626, 5.355], [4.439, 8.884, 5.417], [8.222, 4.952, 7.802], [5.248, 6.187, 5.32], [5.61, 1.36, 9.347], [1.017, 6.368, 7.796], [5.783, 4.693, 5.738], [9.318, 7.638, 8.424], [0.941, 10.113, 13.467], [1.846, 0.926, 13.75], [2.536, 9.724, 10.995], [2.081, 0.812, 10.841], [0.927, 5.016, 12.496], [8.778, 4.847, 6.255], [7.311, 1.429, 11.088], [7.301, 9.563, 6.794], [8.658, 9.953, 6.016], [7.16, 3.026, 13.817], [3.965, 8.289, 12.747], [10.303, 7.266, 7.18], [4.984, 2.097, 12.0], [10.142, 0.188, 8.111], [4.367, 7.405, 7.485], [8.012, 2.772, 10.448], [7.586, 9.566, 8.397], [0.325, 8.695, 6.526], [10.347, 1.604, 8.878], [0.586, 2.57, 6.251], [9.41, 3.989, 14.227], [6.732, 8.081, 6.392], [9.376, 9.594, 10.572], [4.28, 7.837, 10.177], [8.552, 9.452, 20.743], [5.053, 6.729, 20.942], [1.554, 8.204, 22.328], [1.924, 2.652, 17.406], [3.295, 1.808, 22.752], [10.299, 0.367, 21.222], [5.046, 4.2, 20.745], [10.3, 5.616, 21.229], [1.825, 7.938, 17.553], [5.055, 8.203, 22.332], [5.56, 5.254, 16.95], [7.691, 6.743, 14.924], [6.801, 0.365, 21.229], [6.009, 8.12, 18.417], [6.798, 1.805, 22.757], [10.065, 8.468, 18.451], [10.303, 9.499, 22.695], [1.551, 6.729, 20.94], [10.378, 5.605, 19.131], [8.516, 4.75, 18.667], [1.549, 1.48, 20.936], [6.704, 5.404, 19.242], [8.547, 2.952, 22.333], [1.376, 9.648, 18.459], [3.249, 10.413, 19.114], [4.523, 10.16, 16.693], [8.648, 1.59, 18.404], [7.164, 5.866, 12.23], [1.547, 2.951, 22.329], [6.806, 9.499, 22.705], [4.895, 7.37, 15.434], [6.053, 0.544, 14.535], [3.302, 7.059, 22.752], [7.662, 8.973, 16.713], [7.05, 0.134, 19.002], [6.48, 7.154, 16.59], [1.426, 4.187, 18.489], [5.322, 2.259, 13.959], [10.299, 1.804, 22.753], [3.3, 5.616, 21.227], [8.552, 6.73, 20.941], [3.361, 1.462, 16.597], [5.224, 3.998, 18.573], [8.55, 1.482, 20.94], [4.164, 5.269, 15.345], [8.532, 9.221, 13.996], [3.305, 9.501, 22.703], [10.304, 7.057, 22.756], [4.663, 2.134, 18.036], [8.125, 8.674, 18.592], [5.058, 9.45, 20.747], [5.051, 1.478, 20.943], [8.412, 6.559, 17.628], [8.554, 8.203, 22.33], [6.8, 5.615, 21.23], [0.955, 5.157, 16.825], [10.225, 7.468, 15.24], [3.3, 0.366, 21.226], [6.79, 4.247, 22.706], [1.557, 9.45, 20.742], [3.339, 4.85, 18.904], [5.047, 2.953, 22.331], [1.621, 0.232, 16.84], [10.222, 0.432, 19.12], [5.123, 9.95, 18.513], [8.541, 4.202, 20.748], [6.804, 7.055, 22.757], [1.547, 4.2, 20.746], [0.18, 6.948, 17.149], [10.292, 4.247, 22.703], [3.296, 4.25, 22.703], [7.268, 3.113, 18.338], [7.393, 5.01, 13.964], [7.985, 0.226, 15.076], [7.736, 7.706, 10.478], [2.461, 5.587, 14.536], [4.874, 5.902, 11.899], [3.328, 0.616, 14.478], [4.128, 3.066, 15.472], [2.203, 1.553, 12.264], [9.075, 1.263, 13.574], [0.927, 4.227, 14.27], [4.643, 9.519, 14.751], [8.976, 1.136, 16.571], [1.499, 7.558, 13.268], [0.376, 1.712, 16.353], [9.575, 10.183, 12.49], [9.33, 7.2, 12.79]]}, "structure_after_r2SCAN": {"cell_angstrom": [10.5, 10.5, 28.0], "elements": "O Si O O Si O O O Si O O O Si Si O O Si O O Si Si Si O O O O O O O Si Si O O Si O Si Si O Si O O O O O O O Si O O Si O Si O Si O Si O O O Si O O O Si O O Si Si O O O O O O Hf O O Hf O Hf O Hf O O Hf O O O O O O Hf O O Hf Hf O O Hf O Hf O O O O O O Hf Hf Hf O Hf O Hf Hf O Hf O O O O Hf O O O Hf Hf O O Hf O O O Hf O O Hf O O O Hf O O O Mg Mg O O Sr O O O O Mg Mg O Sr Mg Mg O", "tags": "1110100111100111100000000110110111001101000010001111101001101001000010112221222212112121221121211111221121111122211211221122122112221211122212211111111111111111", "positions_angstrom": [[9.254, 5.547, 10.571], [8.174, 6.48, 11.371], [5.897, 6.067, 9.225], [5.727, 4.44, 7.33], [3.942, 8.962, 11.333], [9.86, 3.636, 5.931], [4.069, 10.345, 7.669], [8.714, 3.203, 11.803], [8.565, 7.638, 14.08], [6.896, 3.809, 9.75], [9.418, 3.072, 18.278], [3.89, 1.062, 5.327], [5.192, 7.603, 6.115], [5.691, 1.073, 10.957], [0.989, 4.43, 9.732], [3.283, 5.663, 9.108], [1.642, 5.825, 9.177], [2.062, 2.992, 5.679], [9.553, 6.292, 6.089], [6.739, 4.906, 8.488], [4.602, 10.347, 6.124], [10.162, 10.208, 6.557], [0.714, 2.523, 7.867], [4.682, 3.587, 5.243], [3.867, 2.398, 7.585], [5.011, 4.614, 13.652], [1.121, 2.096, 14.546], [0.279, 1.008, 5.759], [8.973, 2.345, 9.259], [8.543, 8.696, 9.468], [3.622, 2.554, 5.966], [1.198, 6.643, 10.544], [5.151, 10.073, 11.248], [8.527, 2.754, 13.404], [6.201, 0.14, 6.292], [4.479, 6.776, 8.958], [0.28, 5.233, 11.016], [0.605, 1.174, 10.234], [4.22, 1.172, 8.611], [3.109, 1.392, 9.724], [7.399, 4.626, 5.355], [4.439, 8.884, 5.417], [8.222, 4.952, 7.802], [5.248, 6.187, 5.32], [5.609, 1.324, 9.34], [1.017, 6.368, 7.796], [5.783, 4.693, 5.738], [9.318, 7.638, 8.424], [0.76, 10.148, 13.202], [1.683, 0.917, 13.55], [2.536, 9.696, 10.847], [2.067, 0.768, 10.762], [0.698, 4.873, 12.466], [8.778, 4.847, 6.255], [7.281, 1.352, 11.079], [7.301, 9.563, 6.794], [8.658, 9.953, 6.016], [6.927, 2.934, 13.8], [3.747, 8.396, 12.809], [10.303, 7.266, 7.18], [4.931, 2.196, 11.868], [10.142, 0.188, 8.111], [4.367, 7.405, 7.485], [7.962, 2.724, 10.454], [7.586, 9.566, 8.397], [0.325, 8.695, 6.526], [10.347, 1.604, 8.878], [0.586, 2.57, 6.251], [9.146, 3.952, 14.278], [6.732, 8.081, 6.392], [9.314, 9.552, 10.547], [4.275, 7.736, 10.252], [7.975, 9.32, 20.461], [4.476, 6.598, 20.66], [0.976, 8.072, 22.046], [1.362, 2.396, 17.238], [2.718, 1.676, 22.47], [9.722, 0.235, 20.94], [4.469, 4.068, 20.463], [9.722, 5.484, 20.947], [1.342, 7.707, 17.378], [4.478, 8.071, 22.05], [5.069, 5.179, 16.748], [7.271, 6.786, 14.592], [6.224, 0.234, 20.947], [5.85, 8.22, 18.199], [6.222, 1.673, 22.475], [9.506, 8.213, 18.152], [9.726, 9.367, 22.413], [0.974, 6.597, 20.658], [9.846, 5.506, 18.813], [7.97, 4.637, 18.349], [0.972, 1.348, 20.654], [6.168, 5.293, 18.946], [7.97, 2.82, 22.051], [0.834, 9.42, 18.155], [2.643, 10.299, 18.843], [3.988, 9.986, 16.454], [8.133, 1.604, 18.176], [6.961, 5.63, 11.961], [0.97, 2.82, 22.047], [6.229, 9.367, 22.423], [4.63, 7.296, 15.257], [5.755, 0.448, 14.379], [2.725, 6.928, 22.47], [7.345, 8.878, 16.319], [6.513, 0.27, 18.751], [6.226, 7.113, 16.426], [0.896, 3.996, 18.213], [5.057, 2.193, 13.918], [9.722, 1.673, 22.471], [2.724, 5.484, 20.945], [7.975, 6.598, 20.659], [2.809, 1.368, 16.308], [4.705, 3.872, 18.26], [7.972, 1.351, 20.658], [3.905, 5.338, 15.074], [8.322, 9.167, 13.709], [2.728, 9.37, 22.421], [9.727, 6.925, 22.474], [4.19, 1.818, 17.835], [7.744, 9.033, 18.28], [4.481, 9.318, 20.465], [4.474, 1.347, 20.661], [7.999, 6.023, 16.951], [7.977, 8.071, 22.048], [6.223, 5.483, 20.948], [0.47, 4.899, 16.502], [9.868, 7.38, 15.038], [2.723, 0.234, 20.944], [6.213, 4.116, 22.424], [0.98, 9.319, 20.46], [2.812, 4.648, 18.607], [4.47, 2.822, 22.049], [1.073, -0.017, 16.518], [9.49, 0.134, 18.806], [4.555, 10.139, 18.255], [7.964, 4.07, 20.466], [6.227, 6.924, 22.475], [0.97, 4.069, 20.464], [-0.317, 6.697, 16.903], [9.715, 4.116, 22.42], [2.719, 4.119, 22.421], [6.726, 3.04, 17.926], [7.091, 4.971, 13.822], [7.607, -0.005, 14.919], [7.653, 7.627, 10.356], [2.113, 5.681, 14.512], [4.771, 4.772, 11.28], [3.112, 0.56, 14.296], [3.811, 2.992, 15.369], [2.192, 1.582, 12.146], [8.956, 1.239, 13.669], [0.614, 4.334, 14.383], [4.339, 9.36, 14.526], [8.477, 0.991, 16.402], [1.294, 7.548, 13.142], [-0.17, 1.384, 15.866], [9.398, 10.223, 12.389], [9.086, 7.02, 12.632]]}, "run_times": ["melt and quench of 2 cells with the learned potential PET-MAD, 64 runs (160 atoms): 2,382 to 5,599 s each on 4 vCPUs (AMD EPYC, Intel Xeon).", "r²SCAN relaxation, 128 runs (160 atoms): 110 to 929 s each on 16 vCPUs (AMD EPYC, Intel Xeon).", "HSE06 single point, 4 runs (160 atoms): 426 to 671 s each on 16 vCPUs (AMD EPYC)."]}